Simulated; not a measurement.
{"formula": "FeNi3", "space_group": "I4/mmm", "property": "phonon-limited electrical resistivity", "method": {"name": "Harmonic phonons and their coupling to each spin's electrons by linear response in PBEsol, without spin–orbit coupling, and then the Boltzmann equation with the spins held in the ground state's order, whose result our own script scales to the converged plasma energies", "program": "dft", "known_error": "It leaves out magnons and disorder of the spins, and in our tests it gave 0.24 to 0.79 times the measured resistivities of seven magnets that are ordered at 300 K, and Fe's current a polarisation of 21%, against 77% measured in a film (arXiv:2412.20531)."}, "notes": ["Its metals are perfectly ordered here, and a real alloy of them may not be. The resistivity is the ordered model's. Scattering by disorder is left out, and can far outweigh the phonons', so the disordered alloy's may be many times higher.", "The mesh of phonons stands for a supercell 12 Å wide.", "The current is shared between the spins by Ziman's formula, as if only phonons scattered, and no collision flipped a spin.", "Magnons and disorder of the spins are left out. They add to the resistivity and mix the two spins' currents, the more so the nearer the ordering temperature is, which isn't calculated here.", "A magnet's phonons are interpolated plainly, with no correction from the mesh for the Fermi surface, which can put λ a fifth or more off.", "These numbers are for spins that are held in order, which can itself make directions differ. If the real crystal orders only below 300 K, or not at all, then at 300 K its current isn't polarised, and any disordered moments may scatter more than the phonons do.", "It's in PBEsol since we don't run r²SCAN's linear response on magnets.", "The remaining notes are on the crystal's structure and ground state.", "r²SCAN puts the magnetic metals Cr, Fe and Co too low in energy beside many of their compounds, so one that has been made can seem unstable, most of all where that element is among its competing phases.", "r²SCAN can give a metal moments that are too large, or that the real one lacks, and can choose the wrong order."], "caution": "Some of these results are doubtful; see the notes after them.", "values": {"resistivity_300K_microohm_cm": 2.1, "current_weighted_mean_free_path_300K_nm": 70, "currents_spin_polarisation_towards_the_majority_percent": 95, "largest_size_of_that_polarisation_along_any_direction_percent": 96, "carriers_by_spin": {"majority": {"plasma_energy_eV": 5.1, "states_at_fermi_level_per_eV_per_atom": 0.16, "electron_phonon_coupling_lambda": 0.059, "transport_electron_phonon_coupling": 0.057}, "minority": {"plasma_energy_eV": 2.5, "states_at_fermi_level_per_eV_per_atom": 1.15, "electron_phonon_coupling_lambda": 0.43, "transport_electron_phonon_coupling": 0.52}}}, "structure": {"cell": {"a": 3.514, "c": 7.02}, "sites": [["Fe", "2a", 0, 0, 0], ["Ni", "2b", 0, 0, 0.5], ["Ni", "4d", 0, 0.5, 0.25]], "relaxed_in": "r²SCAN", "starting_structure": "a calculated one from the Materials Project"}, "ground_state": {"method": "r²SCAN", "program": "dft", "energy_above_hull_meV_per_atom": 32, "magnetic_order": "ferromagnetic"}, "notes_on_the_results": {"notes": ["The values aren't for the structure given, but for the one to which it relaxes again in PBEsol, where its volume is 2.3% smaller. The moments within its atoms' spheres are 14% below the ground state's, and its net moment is 4.49 μB per formula unit, against the ground state's 5.08.", "Any mean free path isn't scaled to the converged plasma energies, and its convergence wasn't checked. With an eighth of the points on the mesh for the Fermi surface, the resistivity differs by 3%. For any spin that carries much of the current, the full mesh's density of states is within 3% of the converged one. The phonons' own mesh wasn't refined. At q = (0.5, 0, 0.5) in the reciprocal axes of the cell that is given, where a distortion would double the primitive cell, the phonons are merely interpolated, so an instability there could be missed.", "The remaining notes are on the crystal's structure and ground state.", "The crystal lies 32 meV per atom above another structure of this formula, a measured one (COD 9013941) in space group Pm-3m."]}, "run_times": {"this_property": ["PBEsol single point (4 atoms, 200 k-points, spin-polarised): 5 s on 4 vCPUs (AMD EPYC).", "PBEsol relaxation (4 atoms, 864 k-points, spin-polarised, 6 steps): 13 s on 4 vCPUs (AMD EPYC).", "PBEsol relaxation (4 atoms, 5,488 k-points, spin-polarised, 6 steps): 14 s on 16 vCPUs (AMD EPYC).", "PBEsol DFPT electron–phonon coupling with its ground state and Boltzmann resistivity (4 atoms, 864 k-points, 32-point q-mesh, 16,384-point fine k- and q-mesh, spin-polarised): 22 min on 60 vCPUs (Intel Xeon).", "Together these used 22 vCPU-hours."]}}